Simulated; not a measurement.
{"formula": "MgCuSi2P4", "space_group": "I-4", "property": "electric field gradients and quadrupole couplings", "method": {"name": "r²SCAN", "program": "dft", "known_error": "In our tests on 74 crystals, none a known magnet or with a U, 83 quadrupole couplings lay typically 10% from the measured ones, but small ones can be far off, and in four salts with nearly degenerate d orbitals Fe's Mössbauer splittings were mostly 1.6 to 3 times too large."}, "notes": ["The gradients are for atoms at rest. Vzz is the tensor's principal value of largest size. A coupling is the size of eQVzz/h, for the isotope's tabulated quadrupole moment Q (Stone, IAEA, INDC(NDS)-0833, 2021). A site's number counts its element's sites in the structure's order.", "The gradients are those of the magnetic state, whose order, uneven filling of the orbitals or slight distortion can give a site a gradient or an asymmetry that the structure's symmetry forbids. Where it makes a site's atoms differ, the largest is given. An NQR line leaves out the hyperfine field of that order, which would split it."], "caution": "Some of these results are doubtful; see the notes after them.", "values": {"sites": {"Mg": {"Vzz_1e21_V_per_m2": 0.86, "asymmetry": 0.0, "isotope": "25Mg", "quadrupole_coupling_size_MHz": 4.13, "highest_NQR_line_MHz": 1.24}, "Cu": {"Vzz_1e21_V_per_m2": -0.58, "asymmetry": 0.0, "Vzz_axis": "along c", "isotope": "63Cu", "quadrupole_coupling_size_MHz": 3.11, "highest_NQR_line_MHz": 1.55}, "Si1": {"Vzz_1e21_V_per_m2": -0.24, "asymmetry": 0.0}, "Si2": {"Vzz_1e21_V_per_m2": 0.9, "asymmetry": 0.0}, "P": {"Vzz_1e21_V_per_m2": -5.59, "asymmetry": 0.92}}}, "structure": {"cell": {"a": 5.536, "c": 10.073}, "sites": [["Mg", "2a", 0, 0, 0], ["Cu", "2c", 0, 0.5, 0.25], ["Si", "2b", 0, 0, 0.5], ["Si", "2d", 0, 0.5, 0.75], ["P", "8g", 0.2267, 0.2343, 0.634]], "relaxed_in": "r²SCAN", "starting_structure": "a calculated one from the Open Quantum Materials Database"}, "ground_state": {"method": "r²SCAN", "program": "dft", "energy_above_hull_meV_per_atom": 86, "magnetic_order": "ferromagnetic", "kind_of_order_is_decided_in_this_method": false}, "notes_on_the_results": {"notes": ["By Löwdin's projections, Cu's d orbitals hold 9.66 electrons, and dxy + dx²−y² − (dxz + dyz)/2 − dz² is −0.13, with z along the axis of Vzz. These counts move charge from anions to cations, so they compare only between sites with like neighbours, and to about 0.03 electron. A positive imbalance makes Vzz more positive, but uneven p orbitals, which aren't counted, often outweigh it.", "At Mg, Si1, Si2 and P, a coarser mesh of k-points may change the gradient by up to a quarter, or by 0.04 × 10²¹ V/m² where it is small.", "Where the asymmetry is near 1, Vzz's sign and axis say little.", "The remaining notes are on the crystal's structure and ground state.", "The magnetic order is undecided, since the lowest states are too close to rank with confidence. DFT often gives a metal weak moments that the real one lacks, so this one's may not be real."]}, "run_times": {"this_property": ["r²SCAN single point with electric field gradients, 2 runs (8 atoms, spin-polarised): 88 s (12×12×12 k-mesh) and 3.3 min (15×15×15 k-mesh) on 16 vCPUs (Intel Xeon).", "r²SCAN single point (8 atoms, 600 k-points, spin-polarised): 52 s on 16 vCPUs (Intel Xeon).", "Together these used 90 vCPU-minutes."]}}